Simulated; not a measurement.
{"material": "amorphous Si₅₈Mg₄₂ oxide", "family": "silicate glasses and oxynitrides", "design": {"base": "Si", "second": "Mg", "second_percent": 42, "third": null, "third_percent": 0, "fourth": null, "fourth_percent": 0, "nitrogen": 0}, "nominal_atomic_percent": {"Mg": 16.28, "O": 61.24, "Si": 22.48}, "method": "One cell of this glass, which learned potentials quenched from the melt and DFT then relaxed. One cell's values scatter about the glass's. Springs kept the hot anions from pairing. So fast a quench leaves more disorder than a real glass has, and the composition may really crystallise or unmix. VASP then calculated the cells in r²SCAN+rVV10 at one k-point, without spin. A cell counts as relaxed if no force is over 0.15 eV/Å. A learned potential proposes how the ions follow a strain or a field, and directions in which it slides are pinned. That can leave one cell's modulus a fifth too high. The moduli are Voigt's averages, an upper bound. Neighbours are counted within 1.32 times the cation's usual distance to its three nearest anions, and their means are over the cations. The mean bond length averages each kind of bond's median. The formation energy is from the elements' crystals and molecules, whose runs had their own cutoff and k-meshes, with no correction. The electrons' responses are plain r²SCAN's. The spectrum is of independent electrons on a finer mesh, with the empty bands raised by HSE06's shift. Tauc's line is fitted where α is 30,000 to 200,000 per cm, and no gap is given where it ends well below the cells' lowest transitions. The index is at 633 nm, from ε∞ in a finite field, with that spectrum's dispersion.", "check_against_measurements": {"summary": "Against measurements on dense films and bulk glasses of oxides and oxynitrides, this method's mean error, and its root-mean-square error in a change, were: density 1% low and 5% (45 cases); Young's modulus 18% low and 21% (29 cases); index 1% high and 3% (34 cases); dielectric constant κ 3% low and 37% (76 cases); Tauc gap 13% low and 23% (31 cases, and 1 with no value). Over amorphous materials of all sorts, they were 1% high and 2% for 50 bond lengths, and 1% high and 13% for 53 coordination numbers. No formation energy or thermal conductivity was compared.", "properties": {"density": {"bar": "met", "least_change_taken_as_resolved": "12%"}, "Young's modulus": {"bar": "missed, with an error in a change of 21% (23% among films), against a bar of 11% and 64% for predicting no change", "least_change_taken_as_resolved": "26%"}, "refractive index": {"bar": "missed, with an error in a change of 4.1% among films, against a bar of 3.5% and 19% for predicting no change", "least_change_taken_as_resolved": "7%"}, "dielectric constant κ": {"bar": "missed, with an error in a change of 37% (45% among films), against a bar of 15% and 90% for predicting no change", "least_change_taken_as_resolved": "57%"}, "Tauc gap": {"bar": "missed, with an error in a change of 23%, against a bar of 9% and 39% for predicting no change", "least_change_taken_as_resolved": "26%"}, "mean bond length": {"bar": "missed, with an error in a change of 2.7% among films, against a bar of 2% and 22% for predicting no change", "least_change_taken_as_resolved": "4%"}, "mean coordination number": {"bar": "missed, with an error in a change of 13% (15% among films), against a bar of 10% and 69% for predicting no change", "least_change_taken_as_resolved": "17%"}}}, "atoms_in_the_cell": {"Mg": 16, "O": 60, "Si": 22}, "density_g_per_cm3": 2.554, "youngs_modulus_gpa": 70.187, "mean_coordination": 4.368, "mean_bond_length_angstrom": 1.825, "formation_energy_ev_per_atom": -2.964, "static_dielectric_constant": 6.11, "refractive_index": 1.544, "tauc_gap_ev": 5.609, "bulk_modulus_gpa": 48.619, "shear_modulus_gpa": 27.865, "electronic_dielectric_constant": 2.352, "hse06_gap_between_levels_at_gamma_ev": 5.394, "failures": [], "structure_from_the_learned_potential": {"cubic_cell_side_angstrom": 10.968, "positions_angstrom": {"Mg": [[8.072, 1.802, 7.585], [0.15, 3.645, 7.953], [5.394, 5.103, 0.325], [9.889, 1.738, 10.449], [6.575, 7.914, 2.314], [2.783, 9.753, 9.484], [2.474, 6.507, 9.555], [3.137, 7.416, 1.577], [6.349, 10.018, 9.54], [3.346, 3.515, 5.68], [2.721, 0.833, 7.287], [8.833, 4.119, 1.088], [1.477, 2.577, 3.02], [6.172, 4.139, 6.756], [4.906, 2.583, 2.076], [6.812, 6.725, 5.653]], "O": [[5.32, 4.462, 2.235], [4.915, 4.422, 4.875], [6.838, 10.728, 5.13], [10.875, 1.4, 3.978], [7.037, 3.339, 8.462], [3.377, 5.919, 3.233], [4.228, 4.145, 7.37], [1.981, 3.927, 4.322], [5.094, 2.446, 0.169], [10.444, 5.299, 0.43], [1.5, 6.389, 5.123], [7.822, 5.004, 5.81], [2.799, 3.876, 9.798], [9.779, 9.993, 4.463], [9.548, 3.718, 4.288], [6.875, 2.235, 6.014], [5.546, 8.76, 6.386], [10.862, 0.37, 6.454], [0.77, 5.572, 2.731], [9.978, 7.236, 9.508], [9.502, 3.013, 6.852], [3.104, 8.498, 5.43], [7.138, 10.477, 7.77], [1.467, 8.254, 9.323], [3.516, 1.513, 5.551], [0.285, 7.569, 7.114], [8.156, 1.538, 3.722], [3.508, 10.01, 7.596], [7.962, 8.533, 5.822], [1.545, 3.645, 1.175], [5.773, 8.03, 9.382], [10.227, 9.533, 8.385], [1.973, 2.952, 7.39], [0.768, 5.369, 8.991], [10.466, 5.209, 6.279], [2.33, 8.537, 2.85], [0.43, 2.739, 9.952], [9.628, 0.997, 8.705], [2.657, 1.516, 10.93], [4.649, 10.879, 10.063], [3.239, 1.801, 2.89], [3.956, 10.389, 3.902], [10.049, 7.373, 4.791], [3.944, 1.883, 8.68], [8.213, 8.266, 3.147], [5.916, 6.652, 3.822], [4.475, 5.851, 9.662], [5.557, 1.525, 3.73], [7.298, 4.954, 10.859], [5.205, 6.977, 1.112], [1.331, 0.193, 8.623], [2.035, 6.183, 0.502], [1.466, 10.378, 4.594], [8.375, 2.761, 10.688], [9.241, 4.675, 9.136], [3.789, 7.393, 7.753], [6.319, 9.195, 0.57], [9.884, 2.669, 1.964], [3.607, 8.504, 10.867], [6.147, 6.155, 7.428]], "Si": [[0.972, 5.238, 1.178], [0.075, 6.66, 5.83], [5.19, 8.196, 0.003], [5.136, 6.738, 8.491], [1.934, 5.473, 3.886], [10.791, 0.055, 8.077], [2.685, 9.366, 4.119], [3.265, 3.343, 8.318], [8.993, 8.563, 4.464], [7.832, 3.936, 9.697], [3.938, 8.718, 6.779], [4.966, 5.354, 3.571], [1.831, 2.888, 10.674], [0.01, 10.957, 4.896], [6.887, 9.703, 6.382], [9.207, 4.224, 5.829], [10.356, 5.687, 9.727], [4.219, 1.425, 10.27], [3.986, 1.017, 4.098], [0.05, 8.15, 8.607], [9.548, 2.317, 3.492], [6.874, 1.325, 4.719]]}}, "structure_relaxed_by_dft": {"cubic_cell_side_angstrom": 10.854, "positions_angstrom": {"Mg": [[7.953, 1.733, 7.498], [0.067, 3.518, 7.873], [5.353, 5.025, 0.322], [9.786, 1.7, 10.518], [6.517, 7.926, 2.323], [2.713, 9.675, 9.446], [2.43, 6.4, 9.382], [3.123, 7.321, 1.516], [6.367, 9.959, 9.477], [3.293, 3.451, 5.594], [2.554, 0.825, 7.206], [8.703, 4.044, 1.105], [1.449, 2.533, 2.955], [6.085, 4.072, 6.647], [4.858, 2.554, 2.033], [6.761, 6.642, 5.609]], "O": [[5.324, 4.413, 2.216], [4.868, 4.382, 4.832], [6.753, 10.573, 5.057], [10.791, 1.403, 3.999], [6.916, 3.262, 8.356], [3.362, 5.866, 3.167], [4.142, 4.142, 7.272], [1.946, 3.882, 4.249], [5.083, 2.518, 0.125], [10.305, 5.21, 0.4], [1.5, 6.338, 5.079], [7.714, 4.921, 5.68], [2.755, 3.861, 9.691], [9.682, 9.965, 4.721], [9.404, 3.695, 4.086], [6.785, 2.197, 5.914], [5.466, 8.694, 6.406], [0.233, 0.44, 6.521], [0.733, 5.571, 2.696], [9.802, 7.134, 9.38], [9.392, 2.886, 6.643], [3.092, 8.364, 5.346], [7.114, 10.445, 7.695], [1.425, 8.15, 9.229], [3.463, 1.45, 5.475], [0.215, 7.523, 7.005], [8.084, 1.454, 3.629], [3.348, 9.905, 7.522], [7.876, 8.413, 5.842], [1.544, 3.629, 1.188], [5.746, 7.968, 9.28], [10.091, 9.472, 8.312], [1.906, 2.882, 7.301], [0.738, 5.299, 8.826], [10.334, 5.128, 6.147], [2.264, 8.4, 2.779], [0.399, 2.717, 9.889], [9.539, 1.06, 8.667], [2.681, 1.52, 0.006], [4.673, 10.794, 9.966], [3.191, 1.754, 2.818], [3.958, 10.221, 3.794], [9.919, 7.301, 4.673], [3.896, 1.864, 8.562], [8.104, 8.457, 3.156], [5.894, 6.617, 3.79], [4.441, 5.788, 9.592], [5.497, 1.487, 3.643], [7.25, 4.936, 10.724], [5.192, 6.926, 1.117], [1.324, 0.209, 8.793], [1.997, 6.137, 0.447], [1.482, 10.261, 4.494], [8.212, 2.68, 10.619], [9.144, 4.526, 8.982], [3.725, 7.289, 7.694], [6.324, 9.134, 0.572], [9.852, 2.494, 1.85], [3.595, 8.462, 10.774], [6.112, 6.074, 7.357]], "Si": [[0.942, 5.205, 1.15], [0.049, 6.589, 5.736], [5.173, 8.144, 0.01], [5.099, 6.662, 8.416], [1.916, 5.433, 3.828], [10.723, 0.098, 8.127], [2.672, 9.223, 4.035], [3.2, 3.313, 8.214], [8.9, 8.552, 4.495], [7.719, 3.848, 9.592], [3.849, 8.624, 6.732], [4.945, 5.315, 3.531], [1.814, 2.86, 10.579], [0.102, 0.039, 4.959], [6.81, 9.609, 6.351], [9.097, 4.139, 5.668], [10.214, 5.588, 9.582], [4.217, 1.447, 10.146], [3.937, 0.963, 4.019], [0.005, 8.066, 8.516], [9.467, 2.234, 3.398], [6.801, 1.277, 4.629]]}}, "run_times": ["melt and quench on the learned potential PET-MAD-S 1.6 (with VASP's single points, to correct its pressure), 3 runs (98 atoms): 10,063 to 10,141 s each on 4 vCPUs (AMD EPYC).", "r²SCAN+rVV10 relaxation in VASP, 6 runs (98 to 101 atoms): 191 to 503 s each on 16 vCPUs (AMD EPYC, Intel Xeon).", "r²SCAN response to a field in VASP, 4 runs (98 atoms): 659 to 1,236 s each on 16 vCPUs (AMD EPYC, Intel Xeon).", "r²SCAN+rVV10 force constants in VASP, 4 runs (98 atoms): 422 to 551 s each on 16 vCPUs (AMD EPYC, Intel Xeon).", "r²SCAN+rVV10 elastic constants in VASP, 6 runs (98 to 101 atoms): 529 to 986 s each on 16 vCPUs (AMD EPYC, Intel Xeon).", "HSE06 levels in VASP, 4 runs (98 atoms): 94 to 182 s each on 16 vCPUs (AMD EPYC).", "r²SCAN optical spectrum in VASP, 4 runs (98 atoms): 309 to 784 s each on 16 vCPUs (AMD EPYC, Intel Xeon).", "melt and quench on the learned potential PET-MAD-S 1.6, 3 runs (98 to 101 atoms): 4,526 to 6,901 s each on 4 vCPUs (AMD EPYC)."]}